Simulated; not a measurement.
{"formula": "NiAuZn", "space_group": "Cm", "property": "electric field gradients and quadrupole couplings", "method": {"name": "r²SCAN", "program": "our DFT code", "known_error": "These runs use's own PAW data, which differ from the ground state's."}, "notes": ["The gradients are for atoms at rest. Vzz is the tensor's principal value of largest size. A coupling is the size of eQVzz/h, for the isotope's tabulated quadrupole moment Q (Stone, IAEA, INDC(NDS)-0833, 2021). A site's number counts its element's sites in the structure's order.", "Spin–orbit coupling is left out, which can move the gradients at and beside Au. In our tests it moved some heavy elements' by next to nothing, and Bi's in Bi₂Se₃ by over half."], "caution": "Some of these results are doubtful; see the notes after them.", "structure": {"cell": {"a": 8.38, "b": 3.812, "c": 5.4, "beta": 107.11}, "sites": [["Ni", "2a", 0, 0, 0], ["Ni", "2a", 0.3222, 0, 0.1606], ["Au", "2a", 0.3412, 0, 0.6841], ["Au", "2a", 0.6488, 0, 0.3259], ["Zn", "2a", 0.6769, 0, 0.8618], ["Zn", "2a", 0.9809, 0, 0.4696]], "relaxed_in": "r²SCAN", "starting_structure": "a calculated one from the Alexandria database"}, "values": {"sites": {"Ni1": {"Vzz_1e21_V_per_m2": 1.02, "asymmetry": 0.22, "isotope": "61Ni", "quadrupole_coupling_size_MHz": 4.01, "highest_NQR_line_MHz": 2.02}, "Ni2": {"Vzz_1e21_V_per_m2": -1.35, "asymmetry": 0.09, "isotope": "61Ni", "quadrupole_coupling_size_MHz": 5.29, "highest_NQR_line_MHz": 2.65}, "Au1": {"Vzz_1e21_V_per_m2": 13.0, "asymmetry": 1.0, "isotope": "197Au", "quadrupole_coupling_size_MHz": 172, "highest_NQR_line_MHz": 98.9}, "Au2": {"Vzz_1e21_V_per_m2": 10.1, "asymmetry": 0.15, "Vzz_axis": "towards a neighbouring Zn", "isotope": "197Au", "quadrupole_coupling_size_MHz": 134, "highest_NQR_line_MHz": 67.2}, "Zn1": {"Vzz_1e21_V_per_m2": 1.69, "asymmetry": 0.78, "isotope": "67Zn", "quadrupole_coupling_size_MHz": 4.99, "highest_NQR_line_MHz": 1.37}, "Zn2": {"Vzz_1e21_V_per_m2": 2.61, "asymmetry": 0.28, "isotope": "67Zn", "quadrupole_coupling_size_MHz": 7.69, "highest_NQR_line_MHz": 2.27}}}, "ground_state": {"method": "r²SCAN", "program": "our DFT code", "energy_above_hull_meV_per_atom": 41, "magnetic_order": "none"}, "notes_on_the_results": {"notes": ["By Löwdin's projections in our DFT code, Au1's d orbitals hold 9.73 electrons, and dxy + dx²−y² − (dxz + dyz)/2 − dz² is −0.01, with z along the axis of Vzz; Au2's d orbitals hold 9.73 electrons, and dxy + dx²−y² − (dxz + dyz)/2 − dz² is −0.01, with z along the axis of Vzz. These counts move charge from anions to cations, so they compare only between sites with like neighbours, and to about 0.03 electron. A positive imbalance makes Vzz more positive, but uneven p orbitals, which aren't counted, often outweigh it.", "The gradient at Au1 and Au2 is less sure than the known error says. Those of linear gold(I) were 11 to 38% too small, and those of square-planar gold(III) up to 1.9 mm/s off, most of all where the measured one is near zero.", "The gradient at Ni1 and Ni2 is less sure than the known error says. In our repeats of gradients over 0.3 × 10²¹ V/m² that passed our other checks, our DFT code's and VASP's sizes differed by over a quarter at 17 of 48 sites of Ni, against 4% of the sites of most other elements.", "At Ni1, Ni2, Zn1 and Zn2, a coarser mesh of k-points may change the gradient by up to a quarter, or by 0.04 × 10²¹ V/m² where it is small.", "Where the asymmetry is near 1, Vzz's sign and axis say little."]}, "run_times": {"this_property": ["Our DFT code, r²SCAN single point with electric field gradients (6 atoms, 4,500 k-points): 2.2 min on 16 vCPUs (Intel Xeon).", "Our DFT code, r²SCAN single point with electric field gradients on a coarser k-mesh as a check (6 atoms, 2,304 k-points): 1.9 min on 4 vCPUs (Intel Xeon).", "Our DFT code, r²SCAN single point (6 atoms, 972 k-points): 1.9 min on 4 vCPUs (Intel Xeon).", "Together these used 50 vCPU-minutes."]}}